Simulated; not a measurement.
{"formula": "La7Co2In3", "space_group": "Cmmm", "property": "electric field gradients and quadrupole couplings", "method": {"name": "r²SCAN", "program": "dft", "known_error": "In our tests on 74 crystals, 83 quadrupole couplings of various elements lay typically 10% from the measured ones, and within 25% four times in five, though small ones can be far off."}, "notes": ["The gradients are for atoms at rest. Vzz is the tensor's principal value of largest size. A coupling is the size of eQVzz/h, for the isotope's tabulated quadrupole moment Q (Stone, IAEA, INDC(NDS)-0833, 2021). A site's number counts its element's sites in the structure's order.", "Spin–orbit coupling is left out, which can move the gradients at and beside In. In our tests it moved some heavy elements' by next to nothing, and Bi's in Bi₂Se₃ by over half.", "The remaining notes are on the crystal's structure and ground state.", "r²SCAN puts the magnetic metals Cr, Fe and Co too low in energy beside many of their compounds, so one that has been made can seem unstable, most of all where that element is among its competing phases."], "caution": "Some of these results are doubtful; see the notes after them.", "structure": {"cell": {"a": 5.146, "b": 26.375, "c": 5.284}, "sites": [["La", "2a", 0, 0, 0], ["La", "4i", 0, 0.2083, 0], ["La", "4i", 0, 0.3974, 0], ["La", "4j", 0, 0.0969, 0.5], ["Co", "4i", 0, 0.1022, 0], ["In", "2c", 0.5, 0, 0.5], ["In", "4j", 0, 0.2938, 0.5]], "relaxed_in": "r²SCAN", "starting_structure": "a calculated one from the Alexandria database"}, "values": {"sites": {"La1": {"Vzz_1e21_V_per_m2": 18.0, "asymmetry": 0.06, "isotope": "139La", "quadrupole_coupling_size_MHz": 89.8, "highest_NQR_line_MHz": 19.2}, "La2": {"Vzz_1e21_V_per_m2": -10.4, "asymmetry": 0.9, "isotope": "139La", "quadrupole_coupling_size_MHz": 51.7, "highest_NQR_line_MHz": 10.1}, "La3": {"Vzz_1e21_V_per_m2": 21.9, "asymmetry": 0.34, "isotope": "139La", "quadrupole_coupling_size_MHz": 109, "highest_NQR_line_MHz": 23.1}, "La4": {"Vzz_1e21_V_per_m2": 14.0, "asymmetry": 0.17, "isotope": "139La", "quadrupole_coupling_size_MHz": 69.7, "highest_NQR_line_MHz": 14.9}, "Co": {"Vzz_1e21_V_per_m2": -4.24, "asymmetry": 0.77, "isotope": "59Co", "quadrupole_coupling_size_MHz": 43.1, "highest_NQR_line_MHz": 8.66}, "In1": {"Vzz_1e21_V_per_m2": 1.53, "asymmetry": 0.7, "Vzz_axis": "along c", "isotope": "115In", "quadrupole_coupling_size_MHz": 28.5, "highest_NQR_line_MHz": 4.55}, "In2": {"Vzz_1e21_V_per_m2": -12.5, "asymmetry": 0.09, "Vzz_axis": "along c", "isotope": "115In", "quadrupole_coupling_size_MHz": 233, "highest_NQR_line_MHz": 38.8}}}, "ground_state": {"method": "r²SCAN", "program": "dft", "energy_above_hull_meV_per_atom": 55, "magnetic_order": "none"}, "notes_on_the_results": {"notes": ["At In1, a coarser mesh of k-points changes the gradient by 14%.", "By Löwdin's projections, In1's p orbital along the axis of Vzz holds 0.84 electrons, and the two across it 0.85 each on average; In2's p orbital along the axis of Vzz holds 0.86 electrons, and the two across it 0.70 each on average. These counts move charge from anions to cations, so they compare only between sites with like neighbours, and to about 0.03 electron. In our tests an imbalance of under 0.2 electron followed the gradient poorly.", "At La1, La2, La3, La4 and Co, a coarser mesh of k-points may change the gradient by up to a quarter, or by 0.04 × 10²¹ V/m² where it is small.", "Where the asymmetry is near 1, Vzz's sign and axis say little."]}, "run_times": {"this_property": ["r²SCAN single point with electric field gradients, 2 runs (12 atoms): 15 s (240 k-points) and 22 s (560 k-points) on 16 vCPUs (AMD EPYC).", "r²SCAN single point (12 atoms, 240 k-points): 27 s on 16 vCPUs (AMD EPYC).", "Together these used 17 vCPU-minutes."]}}